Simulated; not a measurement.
{"formula": "ScTi2Ir9", "space_group": "P4/mmm", "property": "electric field gradients and quadrupole couplings", "method": {"name": "r²SCAN", "program": "dft", "known_error": "These runs use's own PAW data, which differ from the ground state's."}, "notes": ["The gradients are for atoms at rest. Vzz is the tensor's principal value of largest size. A coupling is the size of eQVzz/h, for the isotope's tabulated quadrupole moment Q (Stone, IAEA, INDC(NDS)-0833, 2021). A site's number counts its element's sites in the structure's order.", "Spin–orbit coupling is left out, which can move the gradients at and beside Ir. In our tests it moved some heavy elements' by next to nothing, and Bi's in Bi₂Se₃ by over half."], "caution": "Some of these results are doubtful; see the notes after them.", "values": {"sites": {"Sc": {"Vzz_1e21_V_per_m2": 0.4, "asymmetry": 0.0, "isotope": "45Sc", "quadrupole_coupling_size_MHz": 2.15, "highest_NQR_line_MHz": 0.46}, "Ti": {"Vzz_1e21_V_per_m2": -0.19, "asymmetry": 0.0, "isotope": "49Ti", "quadrupole_coupling_size_MHz": 1.11, "highest_NQR_line_MHz": 0.238}, "Ir1": {"Vzz_1e21_V_per_m2": -8.14, "asymmetry": 0.0, "Vzz_axis": "along c", "isotope": "191Ir", "quadrupole_coupling_size_MHz": 161, "highest_NQR_line_MHz": 80.3}, "Ir2": {"Vzz_1e21_V_per_m2": -4.31, "asymmetry": 0.07, "Vzz_axis": "at right angles to c", "isotope": "191Ir", "quadrupole_coupling_size_MHz": 85.0, "highest_NQR_line_MHz": 42.5}, "Ir3": {"Vzz_1e21_V_per_m2": -2.77, "asymmetry": 0.0, "Vzz_axis": "along c", "isotope": "191Ir", "quadrupole_coupling_size_MHz": 54.7, "highest_NQR_line_MHz": 27.4}, "Ir4": {"Vzz_1e21_V_per_m2": -4.97, "asymmetry": 0.15, "Vzz_axis": "at right angles to c", "isotope": "191Ir", "quadrupole_coupling_size_MHz": 98.1, "highest_NQR_line_MHz": 49.2}}}, "structure": {"cell": {"a": 3.873, "c": 11.623}, "sites": [["Sc", "1a", 0, 0, 0], ["Ti", "2g", 0, 0, 0.3336], ["Ir", "1c", 0.5, 0.5, 0], ["Ir", "2e", 0, 0.5, 0.5], ["Ir", "2h", 0.5, 0.5, 0.3356], ["Ir", "4i", 0, 0.5, 0.173]], "relaxed_in": "r²SCAN", "starting_structure": "a guess, made by putting other elements into another crystal's structure, and relaxing or resizing it with learned potentials"}, "ground_state": {"method": "r²SCAN", "program": "dft", "energy_above_hull_meV_per_atom": 7, "magnetic_order": "none"}, "notes_on_the_results": {"notes": ["At Ir2, a coarser mesh of k-points changes the gradient by 9%.", "At Ir3, a coarser mesh of k-points changes the gradient by 14%.", "At Ir4, a coarser mesh of k-points changes the gradient by 7%.", "By Löwdin's projections in the DFT code, Ir1's d orbitals hold 7.98 electrons, and dxy + dx²−y² − (dxz + dyz)/2 − dz² is +0.15, with z along the axis of Vzz; Ir2's d orbitals hold 7.92 electrons, and dxy + dx²−y² − (dxz + dyz)/2 − dz² is +0.10, with z along the axis of Vzz; Ir4's d orbitals hold 7.93 electrons, and dxy + dx²−y² − (dxz + dyz)/2 − dz² is +0.11, with z along the axis of Vzz. These counts move charge from anions to cations, so they compare only between sites with like neighbours, and to about 0.03 electron. A positive imbalance makes Vzz more positive, but uneven p orbitals, which aren't counted, often outweigh it.", "The gradient at Ir1, Ir2, Ir3 and Ir4 is less sure than the known error says.", "At Sc and Ti, a coarser mesh of k-points may change the gradient by up to a quarter, or by 0.04 × 10²¹ V/m² where it is small."]}, "run_times": {"this_property": ["r²SCAN single point with electric field gradients (12 atoms, 1,152 k-points): 82 s on 4 vCPUs (Intel Xeon).", "r²SCAN single point with electric field gradients on a coarser k-mesh as a check (12 atoms, 486 k-points): 48 s on 4 vCPUs (Intel Xeon).", "r²SCAN single point (12 atoms, 486 k-points): 28 s on 4 vCPUs (AMD EPYC).", "Together these used 11 vCPU-minutes."]}}